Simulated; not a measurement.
{"formula": "ZrNi8", "space_group": "I4/mmm", "property": "magnetic ground state among collinear orders", "method": {"name": "r²SCAN", "program": "dft", "known_error": "On metals of V to Ni other than oxides and halides in our tests, it told rightly whether a magnet has a net moment or is an antiferromagnet in 82 of 96, made strong magnets' net moments 14% too large on average, and gave moments to 13 of 22 that have no magnetic order. Its competing phases and elements may have used any of our builds. Put on one zero, their energies agreed within 0.13 meV per atom in nine of ten, but about one magnetic run in fifty ended in another state."}, "notes": ["The moments are spins alone, and a site's is that within a sphere whose radius is about 0.4 of its atom's shortest bond.", "A label such as Ni1 counts that element's sites, in the structure's order.", "Moments that are too large can reverse the polarisation's sign, as they do in iron.", "In our tests r²SCAN made most magnetic metals' net moments too large, a few by over half. A weak moment can be several times too large, and even a large one may not be real."], "caution": "Some of these results are doubtful; see the notes after them.", "values": {"magnetic_order": "ferromagnetic", "kind_of_order_is_decided_in_this_method": true, "net_moment_μB_per_formula_unit": 3.36, "magnetisation_T": 0.38, "site_moments_μB": {"Zr": -0.12, "Ni1": 0.45, "Ni2": 0.56}, "spin_polarisation_at_fermi_level_percent": -72, "list_of_orders": [{"order": "parallel spins", "energy_meV_per_magnetic_atom": 0}, {"order": "spins opposed in none of the Ni2–Ni2 pairs at 2.43 Å and all at 3.66 Å (0.5 μB on only half of the Ni)", "energy_meV_per_magnetic_atom": 25}, {"order": "spins opposed in all of the Ni1–Ni1 pairs at 2.42 Å, none of the Ni2–Ni2 pairs at 2.43 Å, none of the Ni1–Ni1 pairs at 2.66 Å and none of the Ni2–Ni2 pairs at 3.66 Å (0.3 μB on Ni)", "energy_meV_per_magnetic_atom": 28}]}, "structure": {"cell": {"a": 7.61, "c": 3.594}, "sites": [["Zr", "2a", 0, 0, 0], ["Ni", "8h", 0.3255, 0.3255, 0], ["Ni", "8i", 0.3404, 0, 0]], "relaxed_in": "r²SCAN", "starting_structure": "a calculated one from the Alexandria database"}, "ground_state": {"method": "r²SCAN", "program": "dft", "energy_above_hull_meV_per_atom": 77}, "notes_on_the_results": {"notes": ["By their coarse meshes of k-points, the list's energies can be several meV off.", "The polarisation is averaged over about 0.1 eV, and is negative since it favours the minority spin.", "This is the lowest state found from 11 collinear starts. The list's distances and energies, per Ni, are from rougher runs with fewer k-points, on the structure relaxed from parallel spins. With the two compared states relaxed and with the full k-points, the best other state lies 24 meV per Ni higher. The list leaves out further states, from +29 up."]}}